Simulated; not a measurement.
{"formula": "ZrNi2P2", "space_group": "I4/mmm", "property": "shifts of the vibrations at Γ with pressure", "method": {"name": "harmonic modes at Γ, from force constants by perturbation theory in r²SCAN, in cells with 2% less and more volume, with the shape and atoms relaxed", "program": "The DFT code, with our own scripts for the modes and their slopes", "known_error": "In our only test on a metal, Sb, the slope was nearly twice the measured one, while in 14 insulators without moments, half of 62 measured slopes, all under 10 cm⁻¹ per GPa, were met within 0.4."}, "notes": ["A Grüneisen parameter is −d ln ν/d ln V, and a slope is that times the frequency over the bulk modulus, both at zero pressure and 0 K.", "In our tests, two codes' Grüneisen parameters differed by up to 0.15 for lines above 170 cm⁻¹, and mostly by up to 0.4 for those from 90 to 150, and none under 90 was compared. For a line near 90 cm⁻¹ that pressure softens fast, they were −5.9 and −4.4.", "In our tests on 20 non-magnetic metals in r²SCAN, 1.5 times the k-points along each axis changed the highest line's Grüneisen parameter by 3% or less in 18, and by 10 and 14% in the other two.", "The k-points can move a metal's low modes far: in our tests a denser mesh raised one by half in one metal, and made a large imaginary one real in another.", "The remaining notes are on the crystal's structure and ground state.", "A real form can lie above another if it is made at high pressure or temperature. DFT can also misrank two forms, as r²SCAN puts rutile above anatase, and hcp Co above bcc."], "caution": "Some of these results are doubtful; see the notes after them.", "values": {"highest_mode_slope_cm-1_per_GPa": 7.0, "highest_mode_gruneisen_parameter": 2.92, "least_gruneisen_parameter_of_modes_from_50_cm-1": 1.97, "modes": [{"frequency_cm-1": 150, "symmetry": "Eu", "allowed_in": "infrared", "gruneisen_parameter": 3.0, "slope_cm-1_per_GPa": 2.4, "kinetic_energy_and_motion": "Zr 63%, Ni 36%"}, {"frequency_cm-1": 154, "symmetry": "B1g", "allowed_in": "Raman", "gruneisen_parameter": 3.0, "slope_cm-1_per_GPa": 2.4, "kinetic_energy_and_motion": "Ni 100%"}, {"frequency_cm-1": 156, "symmetry": "Eg", "allowed_in": "Raman", "gruneisen_parameter": 3.2, "slope_cm-1_per_GPa": 2.7, "kinetic_energy_and_motion": "Ni 65%, P 35%"}, {"frequency_cm-1": 197, "symmetry": "A2u", "allowed_in": "infrared", "gruneisen_parameter": 2.57, "slope_cm-1_per_GPa": 2.7, "kinetic_energy_and_motion": "Zr 66%, Ni 20%"}, {"frequency_cm-1": 269, "symmetry": "A2u", "allowed_in": "infrared", "gruneisen_parameter": 2.46, "slope_cm-1_per_GPa": 3.5, "kinetic_energy_and_motion": "P 63%, Ni 37%; stretches Ni–P"}, {"frequency_cm-1": 329, "symmetry": "Eu", "allowed_in": "infrared", "gruneisen_parameter": 1.97, "slope_cm-1_per_GPa": 3.5, "kinetic_energy_and_motion": "P 75%, Ni 21%; stretches Ni–P"}, {"frequency_cm-1": 353, "symmetry": "Eg", "allowed_in": "Raman", "gruneisen_parameter": 1.99, "slope_cm-1_per_GPa": 3.7, "kinetic_energy_and_motion": "P 65%, Ni 35%; stretches Ni–P"}, {"frequency_cm-1": 451, "symmetry": "A1g", "allowed_in": "Raman", "gruneisen_parameter": 2.92, "slope_cm-1_per_GPa": 7.0, "kinetic_energy_and_motion": "P 100%; stretches P–P and Ni–P"}], "bulk_modulus_GPa": 188, "percent_change_of_axes_for_1_percent_of_volume": {"a": 0.34, "c": 0.31}}, "structure": {"cell": {"a": 3.695, "c": 9.447}, "sites": [["Zr", "2a", 0, 0, 0], ["Ni", "4d", 0, 0.5, 0.25], ["P", "4e", 0, 0, 0.3813]], "relaxed_in": "r²SCAN", "starting_structure": "a calculated one from the Materials Project"}, "ground_state": {"method": "r²SCAN", "program": "dft", "energy_above_hull_meV_per_atom": 101, "magnetic_order": "none"}, "notes_on_the_results": {"notes": ["If it's really a metal, free electrons largely hide the infrared lines.", "A separate calculation of its harmonic spectrum, by frozen waves, found no imaginary mode at its own wavevectors.", "The remaining notes are on the crystal's structure and ground state.", "Another structure of this formula, one from Alexandria in space group P-3m1, lies 92 meV per atom below the crystal."]}, "run_times": {"this_property": ["r²SCAN relaxation in a fixed cell, 7 runs (5 atoms, 1,600 k-points): from 4 s (1 step) to 10 s (3 steps) on 16 vCPUs (AMD EPYC), summing to 43 s.", "r²SCAN DFPT Γ-point phonons with their ground state, 3 runs (5 atoms, 1,600 k-points): 1.9 to 2.2 min each on 16 vCPUs (AMD EPYC), summing to 6.1 min.", "Together these used 1.8 vCPU-hours."]}}